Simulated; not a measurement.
{"formula": "NiPt2", "space_group": "C2/m", "property": "band gap", "method": {"name": "HSE06, without phonons or spin–orbit coupling", "program": "dft", "known_error": "In our tests HSE06 closed several narrow gaps, of up to 0.3 eV, and an optical one of 0.75 eV. A zero can also be false where the real crystal has a lower symmetry."}, "notes": ["The remaining notes are on the crystal's structure and ground state.", "r²SCAN can give a metal moments that are too large, or that the real one lacks, and can choose the wrong order."], "caution": "The crystal's structure or ground state is in some doubt; see the notes after the results.", "structure": {"cell": {"a": 9.029, "b": 2.742, "c": 7.485, "beta": 114.91}, "sites": [["Ni", "4i", 0.1736, 0, 0.0906], ["Pt", "4i", 0.169, 0, 0.5914], ["Pt", "4i", 0.4901, 0, 0.221]], "relaxed_in": "r²SCAN", "starting_structure": "a calculated one from the Alexandria database"}, "values": {"band_gap_eV": 0.0}, "ground_state": {"method": "r²SCAN", "program": "dft", "energy_above_hull_meV_per_atom": 30, "band_gap_eV": 0.0, "band_gap_with_spin_orbit_eV": 0.0, "magnetic_order": "antiferromagnetic", "kind_of_order_is_decided_in_this_method": false}, "notes_on_the_results": {"notes": ["The remaining notes are on the crystal's structure and ground state.", "The crystal lies 30 meV per atom above another structure of this formula, one from Alexandria in space group I4/mmm.", "The magnetic order is undecided, since the lowest states are too close to rank with confidence."]}, "run_times": {"this_property": ["HSE06 single point with band energies (12 atoms, 90 k-points, bands at 12 k-points, spin-polarised): 83 s on 16 vCPUs (AMD EPYC).", "HSE06 single point (12 atoms, 90 k-points, spin-polarised): 47 s on 16 vCPUs (AMD EPYC).", "Together these used 35 vCPU-minutes."]}}